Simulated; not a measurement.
{"formula": "Sr2InGe", "space_group": "P2_1/m", "property": "electric field gradients and quadrupole couplings", "method": {"name": "r²SCAN", "program": "dft", "known_error": "In our tests on 74 crystals, 83 quadrupole couplings of various elements lay typically 10% from the measured ones, and within 25% four times in five, though small ones can be far off."}, "notes": ["The gradients are for atoms at rest. Vzz is the tensor's principal value of largest size. A coupling is the size of eQVzz/h, for the isotope's tabulated quadrupole moment Q (Stone, IAEA, INDC(NDS)-0833, 2021). A site's number counts its element's sites in the structure's order.", "Spin–orbit coupling is left out, which can move the gradients at and beside In. In our tests it moved some heavy elements' by next to nothing, and Bi's in Bi₂Se₃ by over half."], "caution": "Some of these results are doubtful; see the notes after them.", "values": {"sites": {"Sr1": {"Vzz_1e21_V_per_m2": 1.34, "asymmetry": 0.36, "isotope": "87Sr", "quadrupole_coupling_size_MHz": 9.9, "highest_NQR_line_MHz": 1.63}, "Sr2": {"Vzz_1e21_V_per_m2": 1.93, "asymmetry": 0.98, "isotope": "87Sr", "quadrupole_coupling_size_MHz": 14.2, "highest_NQR_line_MHz": 2.18}, "In": {"Vzz_1e21_V_per_m2": 6.12, "asymmetry": 0.23, "Vzz_axis": "along b", "isotope": "115In", "quadrupole_coupling_size_MHz": 114, "highest_NQR_line_MHz": 18.9}, "Ge": {"Vzz_1e21_V_per_m2": 1.52, "asymmetry": 0.87, "isotope": "73Ge", "quadrupole_coupling_size_MHz": 7.2, "highest_NQR_line_MHz": 1.12}}}, "structure": {"cell": {"a": 6.501, "b": 4.459, "c": 9.428, "beta": 107.62}, "sites": [["Sr", "2e", 0.1958, 0.25, 0.4217], ["Sr", "2e", 0.7207, 0.25, 0.9384], ["In", "2e", 0.6385, 0.25, 0.2844], ["Ge", "2e", 0.148, 0.25, 0.7859]], "relaxed_in": "r²SCAN", "starting_structure": "a calculated one from the Alexandria database"}, "ground_state": {"method": "r²SCAN", "program": "dft", "energy_above_hull_meV_per_atom": 15, "magnetic_order": "none"}, "notes_on_the_results": {"notes": ["By Löwdin's projections, In's p orbital along the axis of Vzz holds 0.62 electrons, and the two across it 0.84 each on average. These counts move charge from anions to cations, so they compare only between sites with like neighbours, and to about 0.03 electron. In our tests such counts followed large changes of a gradient, but not always those of about 10%.", "At Sr1, Sr2 and Ge, a coarser mesh of k-points may change the gradient by up to a quarter, or by 0.04 × 10²¹ V/m² where it is small.", "Where the asymmetry is near 1, Vzz's sign and axis say little."]}, "run_times": {"this_property": ["r²SCAN single point with electric field gradients, 2 runs (8 atoms): 21 s (700 k-points) and 28 s (1,540 k-points) on 16 vCPUs (AMD EPYC).", "r²SCAN single point (8 atoms, 336 k-points): 17 s on 16 vCPUs (AMD EPYC).", "Together these used 18 vCPU-minutes."]}}